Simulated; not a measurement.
{"formula": "Pb2MnI6", "space_group": "P-31m", "property": "altermagnetism and spin splitting", "method": {"name": "r²SCAN+U+rVV10 (U = 1.7 eV on Mn)", "program": "dft", "known_error": "Its classing of a given order agreed with a second analysis for all 137 antiferromagnets in our tests, so it is as sure as the calculated order and structure."}, "notes": ["These values belong to the calculated collinear order, which may well not be the real one, and another order would have others.", "In the calculated order, spins are opposed in all of the Mn–Mn pairs at 6.98 Å and in none at 7.72 Å. The real crystal's pattern can be another.", "The values leave out spin–orbit coupling.", "The remaining notes are on the crystal's structure and ground state.", "In our tests on five chlorides and bromides, the gap in r²SCAN with a U was up to 1.5 eV too narrow.", "With spin–orbit coupling a gap in r²SCAN+U+rVV10 is usually too narrow, so it needn't be nearer the real one than the gap without.", "r²SCAN+U+rVV10 can choose the wrong magnetic order, or give one to a crystal that really has none."], "caution": "The crystal's structure or ground state is in some doubt; see the notes after the results.", "values": {"is_altermagnet": false, "largest_spin_moment_within_a_sphere_μB": 4.65}, "structure": {"cell": {"a": 7.722, "c": 6.983}, "sites": [["Pb", "2c", "1/3", "2/3", 0], ["Mn", "1a", 0, 0, 0], ["I", "6k", 0.3059, 0, 0.254]], "relaxed_in": "r²SCAN+U+rVV10 (U = 1.7 eV on Mn)", "starting_structure": "a guess, made by putting other elements into another crystal's structure, and relaxing or resizing it with learned potentials"}, "ground_state": {"method": "r²SCAN+U+rVV10", "program": "dft", "energy_above_hull_meV_per_atom": 13, "magnetic_order": "antiferromagnetic", "kind_of_order_is_decided_in_this_method": false}, "notes_on_the_results": {"notes": ["It isn't an altermagnet, since a translation takes one spin's atoms to the other's, which makes the two spins' bands the same at every k-point. None of the orders that were searched is one.", "The remaining notes are on the crystal's structure and ground state.", "The magnetic order is undecided, since the lowest states are too close to rank with confidence.", "The ground state's band edges weren't searched for again with spin–orbit coupling, so its gap with that may be too wide."]}}